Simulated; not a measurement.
{"formula": "Sc2NiPt2Cu", "space_group": "Ibam", "property": "plasma frequency and Fermi velocity", "method": {"name": "r²SCAN", "program": "The DFT code and BoltzTraP2 26.3.1", "known_error": "In our tests on 28 metals, its plasma frequencies missed the measured ones by 13% in the median and were mostly too high, most of all in the magnets Fe and FeSn, at 1.7 and 2.6 times the measured."}, "notes": ["BoltzTraP2 interpolated the bands from 484 irreducible k-points. The sums over the Fermi surface are at 300 K, without spin–orbit coupling. The plasma frequency is Drude's, unscreened. All electrons are taken to have one mean free path λ, which isn't calculated. Correlations that make electrons heavier are left out."], "structure": {"cell": {"a": 5.345, "b": 13.662, "c": 5.348}, "sites": [["Sc", "8j", 0.2453, 0.328, 0], ["Ni", "4a", 0, 0, 0.25], ["Pt", "8j", 0.2458, 0.1281, 0], ["Cu", "4b", 0.5, 0, 0.25]], "relaxed_in": "r²SCAN", "starting_structure": "a calculated one from the Alexandria database"}, "values": {"plasma_frequency_eV": 3.22, "rms_fermi_velocity_1e5_m_per_s": 3.82, "resistivity_times_mean_free_path_1e-16_ohm_m2": 19.1, "lowest_plasma_frequency_eV": 3.01, "highest_plasma_frequency_eV": 3.59, "resistivity_times_mean_free_path_along_best_axis_1e-16_ohm_m2": 15.1, "resistivity_times_mean_free_path_along_worst_axis_1e-16_ohm_m2": 22.6}, "ground_state": {"method": "r²SCAN", "program": "dft", "energy_above_hull_meV_per_atom": 59, "magnetic_order": "none"}, "notes_on_the_results": {"notes": ["The plasma frequency is 3.59 eV along b, 3.04 along c and 3.01 along a, with a root mean square of 3.22. On their own k-mesh, these sums have 0.44 states per eV and atom at the Fermi level.", "The resistivity times λ is 15.1 × 10⁻¹⁶ Ω m² along b, 21.4 along c and 22.6 along a, with a harmonic mean of 19.1."]}, "run_times": {"this_property": ["r²SCAN single point with band energies, 5 runs (12 atoms, 240 k-points): from 20 s (bands at 192 k-points) to 28 s (bands at 320 k-points) on 16 vCPUs (Intel Xeon), summing to 2.1 min.", "BoltzTraP2, band interpolation and Boltzmann transport, 3 runs (12 atoms, 6 bands): from 2 s (77 irreducible k-points) to 4 s (484 irreducible k-points) on 4 vCPUs (AMD EPYC), summing to 9 s.", "Together these used 34 vCPU-minutes."]}}